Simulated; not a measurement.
{"formula": "MnGe2Te2F2", "space_group": "P-4m2", "property": "dielectric response", "method": {"name": "r²SCAN finite displacements for the vibrations and the Born charges, by forces and Berry phases, and PBEsol+U (U = 3.9 eV on Mn) perturbation theory for the electronic permittivity, at 0 K, in its magnetic order", "program": "dft", "known_error": "In our tests on magnetic insulators, nearly all with a U, PBEsol's electronic permittivity on its own structures was typically 17% above the measured one (17 crystals, whose mean errors ran from 5 to 40%), and in CrN, where it stood in as it does here, both permittivities were about 35% above those of one measured film."}, "notes": ["The indices and the reflectance, at normal incidence, hold well below the gap and above the vibrations, and the polarisability is by Clausius and Mossotti's relation. A single permittivity is a mean over directions, and the single index and the reflectance follow from the mean electronic permittivity. The principal indices are listed lowest first, and the birefringence is their spread.", "Tensors have x along a and y in the plane of a and b, and a Born tensor is that of the atom at its site's listed position, with a row for each direction of the field. An element's sites are numbered in the structure's order.", "The listed frequencies are harmonic, at Γ and transverse, with each degenerate set given once, and a negative one is imaginary. Stability away from Γ wasn't calculated.", "The values leave out spin–orbit coupling.", "The remaining notes are on the crystal's structure and ground state.", "r²SCAN can choose the wrong magnetic order, or give one to a crystal that really has none."], "caution": "Some of these results are doubtful; see the notes after them.", "values": {"static_permittivity": null, "electronic_permittivity": 12.1, "ionic_permittivity": null, "refractive_index": 3.48, "principal_refractive_indices": [2.976, 3.709, 3.709], "birefringence": 0.733, "reflectance_below_the_gap": 0.307, "electronic_polarisability_Å3_per_formula_unit": 27.5, "static_permittivity_tensor": null, "electronic_permittivity_tensor": [[13.8, 0, 0], [0, 13.8, 0], [0, 0, 8.86]], "born_charges_e": [{"site": "Mn", "mean": 1.76, "tensor": [[1.56, 0, 0], [0, 1.56, 0], [0, 0, 2.16]]}, {"site": "Ge", "mean": 5.14, "tensor": [[5.84, 0, 0], [0, 5.01, 0], [0, 0, 4.59]]}, {"site": "Te", "mean": -2.93, "tensor": [[-2.3, 0, 0], [0, -4.54, 0], [0, 0, -1.95]]}, {"site": "F1", "mean": -3.16, "tensor": [[-2.88, 0, 0], [0, -2.88, 0], [0, 0, -3.72]]}, {"site": "F2", "mean": -3.04, "tensor": [[-2.69, 0, 0], [0, -2.69, 0], [0, 0, -3.74]]}], "infrared_active_frequencies_cm-1": [-164, -133, 46, 54, 89, 161, 166, 185, 207, 266], "permittivity_that_each_adds": null, "other_optical_frequencies_cm-1": [118, 174], "highest_polar_longitudinal_frequency_cm-1": 344}, "structure": {"cell": {"a": 3.936, "c": 9.434}, "sites": [["Mn", "1a", 0, 0, 0], ["Ge", "2g", 0, 0.5, 0.3561], ["Te", "2g", 0, 0.5, 0.8032], ["F", "1c", 0.5, 0.5, 0.5], ["F", "1d", 0, 0, 0.5]], "relaxed_in": "r²SCAN", "starting_structure": "a calculated one from the Open Quantum Materials Database"}, "ground_state": {"method": "r²SCAN", "program": "dft", "energy_above_hull_meV_per_atom": 435, "magnetic_order": "antiferromagnetic"}, "notes_on_the_results": {"notes": ["Perturbation theory here doesn't take r²SCAN with spin, so the electronic permittivity is PBEsol+U's, on the same structure. HSE06 gave no electronic permittivity. The response to a field didn't converge with the k-points of our usual mesh, and no finer one was run. So PBEsol stood in for HSE06, with a U of 3.9 eV on Mn. In our tests PBEsol+U's value was 8 to 34% above HSE06's in seven magnets, and 81% in one with a narrow gap, so it doesn't compare well with another crystal's in HSE06.", "The static permittivity is too unsure to count as a result. A vibration at Γ is imaginary, at 164i cm⁻¹, so in r²SCAN the crystal would distort, unless zero-point motion or heat holds it. The ions' response holds only at a minimum. Moving the atoms along the vibration at 164i cm⁻¹ would lower the space group to Pm or C2, or further, depending on how its components are combined. From the electrons and the real vibrations alone, the static permittivity would be 16.6 in the plane of a and b and 169 along c, with a mean of 67.4. That leaves out a polar vibration that came out imaginary or at zero, so a real crystal's value may be far higher for a field along that vibration's dipole.", "The lowest optical vibration's kinetic energy is 59% Ge and 33% F, and the highest one's 42% F, 39% Mn and 16% Te.", "By site, the lowest vibration's kinetic energy is 59% Ge and 28% F1.", "With so narrow a gap the electronic permittivity can be far off.", "For comparison, the crystal was relaxed again and calculated wholly in PBEsol, with a U of 3.9 eV on Mn. Its volume there is 1.4% smaller. Its gap on the k-mesh is then 0.36 eV. That gives a mean electronic permittivity of 12.30 and no firm static one, with the lowest vibration at 130i cm⁻¹. That relaxation, and any run in PBEsol with phonons or Berry phases, count in this record's times, but not in its values.", "A separate calculation in HSE06, on the structure that is given, and free to go on to a finer k-mesh, gave a mean electronic permittivity of 10.11.", "The remaining notes are on the crystal's structure and ground state.", "Without a U, the gap in r²SCAN of a compound with moments on an open d shell can be several times too narrow."]}, "run_times": {"this_property": ["r²SCAN finite-difference Γ-point phonons with their ground state (14 atoms, 72 k-points, spin-polarised): 1.7 min on 16 vCPUs (AMD EPYC).", "r²SCAN single point with Berry-phase polarisation, 13 runs (14 atoms, 7×7×7 k-mesh, spin-polarised): 16 to 94 s each on 16 vCPUs (AMD EPYC), summing to 11 min.", "HSE06 single point (14 atoms, 32 k-points, spin-polarised): 31 s on 16 vCPUs (AMD EPYC).", "HSE06 DFPT permittivity and Born charges with their ground state (14 atoms, 32 k-points, spin-polarised): 23 min on 32 vCPUs (AMD EPYC).", "PBEsol+U single point, 8 runs (14 atoms, spin-polarised): from 6 s (25 k-points, light settings) to 29 s (200 k-points) on 4 vCPUs (AMD EPYC), summing to 1.7 min.", "PBEsol+U search for the lowest filling of the orbitals, 3 runs (14 atoms, 9 k-points, spin-polarised, light settings): 7 s each on 4 vCPUs (AMD EPYC), summing to 21 s.", "PBEsol+U single point with band energies, 2 runs (14 atoms, 147 k-points, bands at 60 k-points, spin-polarised): 20 s each on 16 vCPUs (AMD EPYC).", "PBEsol+U single point with band energies, 2 runs (14 atoms, 147 k-points, bands at 18 k-points, spin-polarised): 25 to 27 s each on 4 vCPUs (AMD EPYC).", "PBEsol+U DFPT permittivity and Born charges with their ground state (14 atoms, 72 k-points, further k-points of its own for the field's response, spin-polarised): 60 s on 16 vCPUs (AMD EPYC).", "PBEsol+U relaxation (14 atoms, 64 k-points, spin-polarised, 7 steps): 30 s on 4 vCPUs (AMD EPYC).", "PBEsol+U relaxation (14 atoms, 147 k-points, spin-polarised, 2 steps): 9 s on 16 vCPUs (AMD EPYC).", "PBEsol+U DFPT Γ-point phonons, permittivity and Born charges with their ground state (14 atoms, 72 k-points, further k-points of its own for the field's response, spin-polarised): 82 s on 16 vCPUs (AMD EPYC).", "Together these used 17 vCPU-hours."]}}